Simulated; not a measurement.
{"formula": "Ce3Ni13B2", "space_group": "P6/mmm", "property": "orbital make-up of the electronic states", "method": {"name": "r²SCAN, with Löwdin's projections of the states", "program": "our DFT code", "known_error": "In our tests on 61 crystals, our DFT code and VASP agreed within 0.05 eV on a centre and 1 point on a share nine times in ten, but another choice of orbitals often changes a share by 10 to 60% of itself, and typically moves a centre by 0.1 eV, or by 0.3 for an early metal's d and 0.7 for a metal's p."}, "notes": ["Our DFT code projects the states on free atoms' orbitals, made orthogonal by Löwdin's method, and our own script averages over energy, so counts and shares are approximate.", "A shell's centre is the mean energy of the middle 80% of its filled states, over all its element's atoms, and its marks are the means around their 10% and 90% points. Its count includes its share of the bonds, so a formally empty shell has one too.", "Energies are from the Fermi level, and states are counted down to −12 eV, or −17 for Ce 5d and B 2p. A shell may have gaps between its marks, so its centre is a mean and needn't be a level. Weight in a distant band can pull a mark far out, and the centre too.", "Densities of states are of both spins, and are converged to about 5%, except beside narrow peaks and in dips. Those at the Fermi level are averaged over about 0.1 eV, so beside a steep edge they take in its tail.", "The rest of the states lies in shells that aren't named, such as most elements' outer s, or in no orbital, as between the atoms. Most metals' empty p shells aren't projected on, so their neighbours' counts and shares take in part of that weight.", "The d shell of Ce is wide enough to take in part of the neighbours' states, so its weight in the filled states and at the Fermi level can be too high.", "These states are calculated without spin–orbit coupling, which would split Ce 4f.", "The remaining notes are on the crystal's structure and ground state.", "r²SCAN leaves the 4f electron of trivalent Ce at the Fermi level, which can make an insulator a metal. A partly filled 4f shell has several states in r²SCAN, and a calculation can end in one that is up to 0.1 eV per atom above the lowest."], "caution": "The crystal's structure or ground state is in some doubt; see the notes after the results.", "values": {"filled_shells": {"Ce 5d": {"electrons_per_atom": 2.7, "centre_eV": -3.1, "lower_mark_eV": -6.1, "upper_mark_eV": -0.8}, "Ce 4f": {"electrons_per_atom": 1.0, "centre_eV": -1.22, "lower_mark_eV": -3.2, "upper_mark_eV": -0.1}, "Ni 3d": {"electrons_per_atom": 8.8, "centre_eV": -2.13, "lower_mark_eV": -3.8, "upper_mark_eV": -0.7}, "B 2p": {"electrons_per_atom": 2.6, "centre_eV": -4.42, "lower_mark_eV": -6.7, "upper_mark_eV": -1.3}}, "states_at_the_fermi_level_per_eV_per_atom": 0.89, "mean_states_per_eV_per_atom_in_ranges_from_the_fermi_level": {"−1.5 to 0 eV": 1.52, "−0.3 to 0 eV": 0.94, "0 to 0.3 eV": 0.92, "0 to 1.5 eV": 1.93}, "shares_at_the_fermi_level_percent": {"Ni 3d": 46, "Ce 4f": 29, "Ce 5d": 10, "B 2p": 3, "the rest": 12}, "states_at_the_fermi_level_per_eV_per_atom_of_its_element": {"Ce 5d": 0.51, "Ce 4f": 1.53, "Ni 3d": 0.57, "B 2p": 0.26}}, "structure": {"cell": {"a": 4.916, "c": 10.931}, "sites": [["Ce", "1a", 0, 0, 0], ["Ce", "2e", 0, 0, 0.3322], ["Ni", "3g", 0.5, 0, 0.5], ["Ni", "4h", "1/3", "2/3", 0.3183], ["Ni", "6i", 0.5, 0, 0.1333], ["B", "2c", "1/3", "2/3", 0]], "relaxed_in": "r²SCAN", "starting_structure": "a calculated one from the Materials Project"}, "ground_state": {"method": "r²SCAN", "program": "our DFT code", "energy_above_hull_meV_per_atom": 10, "magnetic_order": "ferrimagnetic", "kind_of_order_is_decided_in_this_method": false}, "notes_on_the_results": {"notes": ["Within 1.5 eV of the Fermi level the density of states, per eV and atom and averaged over about 0.1 eV, is highest (4.43) at +0.65 eV. It stays above half of that from +0.48 to +0.97 eV. Within 1.5 eV of the Fermi level it is lowest (0.79) at +1.35 eV.", "The remaining notes are on the crystal's structure and ground state.", "DFT often gives a metal weak moments that the real one lacks, so this one's may not be real."]}, "run_times": {"this_property": ["Our DFT code, r²SCAN single point with density of states (18 atoms, 256 k-points, 1,536-point k-mesh for the density of states, spin-polarised): 1.8 min on 16 vCPUs (AMD EPYC)."]}}